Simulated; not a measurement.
{"property": "XPS core-level shifts at a defect", "host": "α-Al₂O₃", "formula": "Al2O3", "space_group": "R-3c", "defect": "N on a site of O next to N on a site of O", "symbol": "N_O–N_O(0)", "charge": 0, "series": ["Core-level shifts of N in α-Al₂O₃", "Core-level shifts of the host's atoms around a guest on a site of O next to N on a site of O in α-Al₂O₃"], "method": "Every value is calculated by DFT, and not measured, in the plane-wave PAW program VASP 6.6.1. The cell has 190 sites, on a lattice from r²SCAN in our DFT code, with one mean-value k-point, a cutoff of 410 eV and the PAW files Al_GW, N and O. The start is the lowest state of this charge in an earlier search of many sites, shapes and spins, in r²SCAN and HSE06. Its relaxation is in the meta-GGA r²SCAN, as a closed shell. That state's bonds, charges and core levels are used to choose at most three atoms, within 5.5 Å of the defect. On that structure, r²SCAN, the screened hybrid HSE06 and the GGA PBEsol give each one's binding energy as the difference of two total energies (ΔSCF), without and with a whole core hole. Its electron leaves the cell, the valence electrons relax, and the atoms and the other core electrons are held. The hole has no spin, and there is no spin–orbit coupling. Such an energy holds a constant of the PAW file, so only its shift is given, from a reference in the same supercell. Our own code aligns each cell with the perfect one by its far atoms' core levels, and takes out the potential of a charged defect's images, as Kumagai and Oba's point charges (Phys. Rev. B 89, 195205) in the crystal's calculated static permittivity. Bader charges are from critic2, with the smooth valence density summed in the whole density's basins, so they can differ from all-electron ones. The warm-ups start from neutral atoms' density, which in a charged cell draws a harmless warning from VASP's mixer (BRMIX).", "definitions": "A positive shift is to a higher binding energy. It's that between two peaks of one sample, with one Fermi level, in the limit of few defects. A defect that moves the Fermi level also moves all the peaks together, which isn't counted. A charged defect's own potential is counted, with no screening by free carriers or by a nearby defect of the other sign. The initial-state part is from the Kohn–Sham core level in the ground state, and the screening part is the rest, which is negative where the electrons screen the hole better than at the reference. The final state is the one that an SCF with a closed shell reached, and there are no satellites, widths or intensities. Few atoms lie beside a dilute defect, so a shift doesn't show that its peak could be seen. A small v is a vacancy.", "lab_check": "This method missed its lab check, whose mark was a mean miss of 25%. On 36 shifts of a host's atom with one or two known bonds changed, r²SCAN's mean miss was 0.63 eV, or 56% of the measured shifts' mean size (59% in HSE06 and 52% in PBEsol). Of the 34 that were measured at 0.3 eV or more, it gave 33 the right sign and 1 almost no shift, but it gave the smaller shift of Si–H in silicon the wrong sign. All are lines of O, C, Si, Ge or As, so no metal's line was checked, and none was measured at a lone defect in a bulk crystal. They are of the same bond at a surface, at an interface or in a film, where its strain, screening and charge differ. Our shift was too large in 13 of the 14 where our defect was charged (mostly O–H), and too small in 15 of the 22 where it was neutral. On 6 shifts between two forms of a guest, mostly in heavily doped or implanted samples, r²SCAN's mean miss was 2.55 eV (89%), with every sign right. Most of that miss is from two shifts in SiO₂ between forms of opposite charge, which it made about 2.5 times too large.", "known_error": "In our tests in r²SCAN, a cell about twice as large moved 35 shifts at 16 charged defects by a mean 0.02 eV (1.5% of their mean size) and at most 0.08, and 12 shifts at 6 neutral ones by a mean 0.04 eV (6%) and at most 0.15, at a deep defect in silicon. A cutoff of 600 eV with harder PAW files for the light elements moved 20 shifts by a mean 0.01 eV (0.7%). Like atoms' core levels in the perfect cells differ by up to 0.04 eV, and mostly by under 0.01, so a shift of under 0.1 eV means little. Searching 61 defects again, with three times the random moves, found a lower state at 7 of their 183 stable charges (4%).", "notes": ["In our tests on a few gas molecules, the frozen core of this PAW file for Al put two Al 2p shifts a mean 0.15 eV (12%) off all-electron ΔSCF's in PySCF."], "lines": [{"line": "N 1s", "atom": "N1", "which": "the defect's own N", "neighbours_in_r²SCAN": "1 N at 1.72 Å and 4 Al at 1.89 to 2.18 Å", "Bader_charge_in_r²SCAN_e": -1.62, "against": "the line of N_O(-1) in the same crystal", "shift_eV": {"r²SCAN": 3.0, "HSE06": 3.03, "PBEsol": 2.91}, "agreement_between_methods": "The three methods agree on the sign. They span 0.12 eV, or 4% of their mean size.", "parts_in_r²SCAN_eV": {"initial_state": 3.48, "screening": -0.48}, "alignment_and_images_included_in_r²SCAN_eV": 0.34, "reference_sites_in_r²SCAN": [{"neighbours": "4 Al at 1.82 to 1.89 Å", "Bader_charge_e": -2.32}]}, {"line": "N 1s", "atom": "N2", "which": "the defect's own N", "neighbours_in_r²SCAN": "1 N at 1.72 Å and 3 Al at 1.82 to 1.96 Å", "Bader_charge_in_r²SCAN_e": -1.57, "against": "the line of N_O(-1) in the same crystal", "shift_eV": {"r²SCAN": 2.74, "HSE06": 2.78, "PBEsol": 2.65}, "agreement_between_methods": "The three methods agree on the sign. They span 0.13 eV, or 5% of their mean size.", "parts_in_r²SCAN_eV": {"initial_state": 3.12, "screening": -0.38}, "alignment_and_images_included_in_r²SCAN_eV": 0.34, "reference_sites_in_r²SCAN": [{"neighbours": "4 Al at 1.82 to 1.89 Å", "Bader_charge_e": -2.32}]}, {"line": "Al 2p", "atom": "Al3", "which": "the Al whose bonds the defect changes most, or one of several such, which is on or near a site of its own, 1.8 Å from the nearest part of the defect", "neighbours_in_r²SCAN": "4 O at 1.80 to 2.19 Å and 2 N at 1.82 to 1.95 Å", "Bader_charge_in_r²SCAN_e": 2.48, "against": "the line of Al in the perfect crystal", "shift_eV": {"r²SCAN": -0.86, "HSE06": -0.85, "PBEsol": -0.81}, "agreement_between_methods": "The three methods agree on the sign. They span 0.05 eV, or 6% of their mean size.", "parts_in_r²SCAN_eV": {"initial_state": -0.75, "screening": -0.11}, "alignment_and_images_included_in_r²SCAN_eV": 0.0, "reference_sites_in_r²SCAN": [{"neighbours": "6 O at 1.86 to 1.97 Å", "Bader_charge_e": 2.51}]}], "structure_in_r²SCAN": {"shape": "One N lies 0.38 Å from a 4-fold site of O, with 1 N at 1.72 Å and 4 Al at 1.89 to 2.18 Å. One N lies 0.66 Å from a 4-fold site of O, with 1 N at 1.72 Å and 3 Al at 1.82 to 1.96 Å. Those two atoms are 1.72 Å apart.", "largest_force_eV_per_Å": 0.03, "triplet_above_the_closed_shell_at_this_structure_and_k_point_eV": 3.69, "nearest_and_most_shifted_atoms": {"columns": "atom, x, y and z (Å from the defect's middle), Bader charge (e), and initial-state shift (eV; Al 2p, N 1s and O 1s) from its own site in the perfect crystal, or for one of the defect's own atoms from its reference", "rows": ["N1 0.303 -0.432 0.677 -1.62 +3.48", "N2 -0.303 0.432 -0.677 -1.57 +3.12", "Al3 1.474 0.695 -0.398 +2.48 -0.75", "Al4 -1.206 -0.662 1.792 +2.50 -0.38", "Al5 -1.107 -0.731 -1.960 +2.49 -0.29", "Al6 1.210 -2.043 0.053 +2.49 -0.21", "Al7 -1.061 2.009 0.200 +2.50 -0.36", "Al8 1.190 0.789 2.244 +2.50 -0.08", "O9 0.569 2.083 1.042 -1.67 -0.59", "O10 -2.150 0.738 1.042 -1.67 -0.28", "O11 2.064 -0.820 -1.253 -1.68 -0.19", "O12 -0.196 -2.170 -1.276 -1.68 -0.28", "Al13 -1.182 2.172 -2.582 +2.49 +0.26", "O14 2.755 0.742 0.944 -1.68 +0.14", "O15 -0.427 0.620 3.140 -1.68 -0.11", "O16 -2.540 2.053 -1.214 -1.68 +0.11", "Al17 1.280 3.513 1.836 +2.51 -0.34"]}, "references": {"N_O(-1)": "One N lies on a 4-fold site of O, with 4 Al at 1.82 to 1.89 Å."}, "primitive_cell_Å": ["-4.7596 0.0000 0.0000", "2.3798 -4.1219 0.0000", "-2.3798 1.3740 4.3321"], "supercell_matrix": [[-2, -3, -1], [0, 2, -1], [3, 0, -1]], "nearest_image_Å": 12.7}, "run_times": ["r²SCAN relaxation in VASP, with core levels and a triplet's single point, 2 runs (190 atoms): 596 to 639 s each on 16 vCPUs (AMD EPYC).", "r²SCAN relaxation of the perfect cell in VASP, with core levels and Bader charges (190 atoms): 284 s on 16 vCPUs (AMD EPYC).", "r²SCAN single point in VASP, and its Bader charges in critic2, 3 runs (190 atoms): 181 to 226 s each on 16 vCPUs (AMD EPYC).", "r²SCAN single points without a core hole and with each, in VASP, from a semilocal warm-up, 4 runs (190 atoms): 305 to 590 s each on 16 vCPUs (AMD EPYC, Intel Xeon).", "HSE06 single point without a core hole, in VASP, from a semilocal warm-up, 3 runs (190 atoms): 892 to 1,094 s each on 16 vCPUs (AMD EPYC, Intel Xeon).", "HSE06 single point with a core hole, in VASP, from a semilocal warm-up, 6 runs (190 atoms): 670 to 1,133 s each on 16 vCPUs (AMD EPYC, Intel Xeon).", "PBEsol single points without a core hole and with each, in VASP, from a semilocal warm-up, 4 runs (190 atoms): 177 to 361 s each on 16 vCPUs (AMD EPYC).", "PBEsol single point without a core hole, in VASP, from a semilocal warm-up (190 atoms): 63 s on 16 vCPUs (Intel Xeon)."]}